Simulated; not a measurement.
{"formula": "LiRhI4", "space_group": "C2/m", "property": "band gap", "method": {"name": "HSE06, without phonons or spin–orbit coupling, but for the values that name the coupling", "program": "dft", "known_error": "In our tests on 13 compounds of Ru, Rh or Os without moments, to which it gave under 2.3 eV, HSE06's gap was always wider than the measured one, by 0.35 eV on average."}, "notes": ["HSE06's band edges were sought on its k-mesh, at points where the ground state's bands lie at or near their edges, and where its own levels pointed to a narrower gap. So a place that symmetry doesn't fix is usually taken from those bands, and is only rough.", "The change that spin–orbit coupling makes to the gap is from HSE06 made self-consistent with it.", "Coordinates of k are in the reciprocal axes of the conventional cell."], "values": {"band_gap_eV": 1.34, "gap_type": "indirect", "valence_top_at": "zone-boundary point k = (1, 0, 0)", "conduction_bottom_at": "near k = (0.89, 0.26, 0.22)", "least_direct_gap_eV": 1.82, "least_direct_gap_at": "zone-boundary point k = (1, 0, −0.5)", "band_gap_with_spin_orbit_eV": 1.24, "least_direct_gap_with_spin_orbit_eV": 1.67}, "structure": {"cell": {"a": 12.917, "b": 3.994, "c": 7.066, "beta": 99.96}, "sites": [["Li", "2a", 0, 0, 0], ["Rh", "2d", 0, 0.5, 0.5], ["I", "4i", 0.1161, 0, 0.3905], ["I", "4i", 0.375, 0, 0.1503]], "relaxed_in": "r²SCAN+rVV10", "starting_structure": "a calculated one from the Alexandria database"}, "ground_state": {"method": "r²SCAN+rVV10", "program": "dft", "energy_above_hull_meV_per_atom": 34, "band_gap_eV": 0.61, "band_gap_with_spin_orbit_eV": 0.61, "magnetic_order": "none"}, "run_times": {"this_property": ["HSE06 single point with band energies, 2 runs (6 atoms): 14 s (30 k-points, bands at 3 k-points) and 31 s (96 k-points, bands at 7 k-points) on 16 vCPUs (Intel Xeon).", "HSE06+SOC single point with band energies (6 atoms, 30 k-points, bands at 3 k-points): 78 s on 16 vCPUs (Intel Xeon).", "Together these used 33 vCPU-minutes."]}}